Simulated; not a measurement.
{"formula": "Tl2C2O4", "space_group": "P2_1/c", "property": "infrared spectrum", "method": {"name": "r²SCAN, from the harmonic vibrations at Γ and the Born charges", "program": "dft", "known_error": "In our tests of r²SCAN on 200 measured infrared and Raman lines of 41 crystals, half of the frequencies were within 1.6% and nine in ten within 7%, soft ones worst, but no intensity was compared with a measurement."}, "notes": ["By symmetry, the optical modes are 12Ag + 12Bg, seen in Raman spectra alone; and 11Au + 10Bu, seen in infrared spectra alone.", "Only a few kinds of bond are examined in naming a mode's motion, so it may also stretch others.", "The lines are at their harmonic, transverse frequencies. Stability away from Γ wasn't calculated. Intensities are areas, averaged over directions and for a mole of the formula as it's written. A relative one has the largest as 100, and is null where symmetry forbids the line. Brackets give the direction of the field that is absorbed. Only the main shares of the kinetic energy are given.", "The values leave out spin–orbit coupling.", "The remaining notes are on the crystal's structure and ground state.", "The gap in r²SCAN is typically 20 to 30% too narrow, by our tests."], "structure": {"cell": {"a": 6.712, "b": 5.791, "c": 6.705, "beta": 98.4}, "sites": [["Tl", "4e", 0.1882, 0.0584, 0.3194], ["C", "4e", 0.4305, 0.597, 0.4472], ["O", "4e", 0.2447, 0.5805, 0.4516], ["O", "4e", 0.4857, 0.2411, 0.6348]], "relaxed_in": "r²SCAN", "starting_structure": "a measured one from the Crystallography Open Database"}, "values": {"infrared_active_lines": 21, "strongest_line_cm-1": 1579, "its_intensity_km_per_mol": 2476, "total_intensity_km_per_mol": 4448, "highest_polar_longitudinal_frequency_cm-1": 1648, "lines": [{"frequency_cm-1": 36, "symmetry": "Au (∥ b)", "relative_intensity": 0, "raman_active": false, "kinetic_energy": "Tl 89%"}, {"frequency_cm-1": 40, "symmetry": "Ag", "relative_intensity": null, "raman_active": true, "kinetic_energy": "Tl 98%"}, {"frequency_cm-1": 42, "symmetry": "Ag", "relative_intensity": null, "raman_active": true, "kinetic_energy": "Tl 99%"}, {"frequency_cm-1": 46, "symmetry": "Bg", "relative_intensity": null, "raman_active": true, "kinetic_energy": "Tl 100%"}, {"frequency_cm-1": 47, "symmetry": "Bu (⊥ b)", "relative_intensity": 0, "raman_active": false, "kinetic_energy": "Tl 86%"}, {"frequency_cm-1": 50, "symmetry": "Au (∥ b)", "relative_intensity": 0, "raman_active": false, "kinetic_energy": "Tl 96%"}, {"frequency_cm-1": 52, "symmetry": "Bg", "relative_intensity": null, "raman_active": true, "kinetic_energy": "Tl 98%"}, {"frequency_cm-1": 65, "symmetry": "Ag", "relative_intensity": null, "raman_active": true, "kinetic_energy": "Tl 74%, O 23%"}, {"frequency_cm-1": 67, "symmetry": "Bg", "relative_intensity": null, "raman_active": true, "kinetic_energy": "Tl 97%"}, {"frequency_cm-1": 84, "symmetry": "Bu (⊥ b)", "relative_intensity": 5, "raman_active": false, "kinetic_energy": "O 56%, Tl 23%, C 21%", "motion": "shifts C₂O₄ groups"}, {"frequency_cm-1": 89, "symmetry": "Au (∥ b)", "relative_intensity": 7, "raman_active": false, "kinetic_energy": "O 62%, C 21%, Tl 17%", "motion": "shifts C₂O₄ groups"}, {"frequency_cm-1": 93, "symmetry": "Ag", "relative_intensity": null, "raman_active": true, "kinetic_energy": "O 68%, Tl 26%", "motion": "turns C₂O₄ groups"}, {"frequency_cm-1": 114, "symmetry": "Au (∥ b)", "relative_intensity": 0, "raman_active": false, "kinetic_energy": "O 77%"}, {"frequency_cm-1": 114, "symmetry": "Bg", "relative_intensity": null, "raman_active": true, "kinetic_energy": "O 92%", "motion": "turns C₂O₄ groups"}, {"frequency_cm-1": 115, "symmetry": "Bu (⊥ b)", "relative_intensity": 1, "raman_active": false, "kinetic_energy": "O 76%, C 18%", "motion": "shifts C₂O₄ groups"}, {"frequency_cm-1": 119, "symmetry": "Bu (⊥ b)", "relative_intensity": 8, "raman_active": false, "kinetic_energy": "O 67%, C 17%, Tl 16%", "motion": "shifts C₂O₄ groups"}, {"frequency_cm-1": 133, "symmetry": "Au (∥ b)", "relative_intensity": 0, "raman_active": false, "kinetic_energy": "O 87%"}, {"frequency_cm-1": 141, "symmetry": "Ag", "relative_intensity": null, "raman_active": true, "kinetic_energy": "O 97%", "motion": "turns C₂O₄ groups"}, {"frequency_cm-1": 144, "symmetry": "Ag", "relative_intensity": null, "raman_active": true, "kinetic_energy": "O 91%", "motion": "turns C₂O₄ groups"}, {"frequency_cm-1": 147, "symmetry": "Bg", "relative_intensity": null, "raman_active": true, "kinetic_energy": "O 92%", "motion": "turns C₂O₄ groups"}, {"frequency_cm-1": 156, "symmetry": "Bu (⊥ b)", "relative_intensity": 1, "raman_active": false, "kinetic_energy": "O 87%", "motion": "bends C₂O₄ groups"}, {"frequency_cm-1": 170, "symmetry": "Au (∥ b)", "relative_intensity": 0, "raman_active": false, "kinetic_energy": "O 68%, C 28%", "motion": "shifts C₂O₄ groups"}, {"frequency_cm-1": 181, "symmetry": "Bg", "relative_intensity": null, "raman_active": true, "kinetic_energy": "O 91%", "motion": "turns C₂O₄ groups"}, {"frequency_cm-1": 334, "symmetry": "Au (∥ b)", "relative_intensity": 0, "raman_active": false, "kinetic_energy": "O 95%", "motion": "bends C₂O₄ groups"}, {"frequency_cm-1": 339, "symmetry": "Bu (⊥ b)", "relative_intensity": 1, "raman_active": false, "kinetic_energy": "O 95%", "motion": "bends C₂O₄ groups"}, {"frequency_cm-1": 458, "symmetry": "Ag", "relative_intensity": null, "raman_active": true, "kinetic_energy": "O 91%", "motion": "bends C₂O₄ groups"}, {"frequency_cm-1": 462, "symmetry": "Bg", "relative_intensity": null, "raman_active": true, "kinetic_energy": "O 91%", "motion": "bends C₂O₄ groups"}, {"frequency_cm-1": 512, "symmetry": "Bu (⊥ b)", "relative_intensity": 3, "raman_active": false, "kinetic_energy": "C 72%, O 28%", "motion": "bends C₂O₄ groups"}, {"frequency_cm-1": 519, "symmetry": "Au (∥ b)", "relative_intensity": 3, "raman_active": false, "kinetic_energy": "C 71%, O 29%", "motion": "bends C₂O₄ groups"}, {"frequency_cm-1": 572, "symmetry": "Ag", "relative_intensity": null, "raman_active": true, "kinetic_energy": "O 83%, C 17%", "motion": "bends C₂O₄ groups"}, {"frequency_cm-1": 573, "symmetry": "Bg", "relative_intensity": null, "raman_active": true, "kinetic_energy": "O 83%, C 17%", "motion": "bends C₂O₄ groups"}, {"frequency_cm-1": 756, "symmetry": "Au (∥ b)", "relative_intensity": 6, "raman_active": false, "kinetic_energy": "O 72%, C 28%", "motion": "bends C₂O₄ groups"}, {"frequency_cm-1": 762, "symmetry": "Bu (⊥ b)", "relative_intensity": 3, "raman_active": false, "kinetic_energy": "O 72%, C 28%", "motion": "bends C₂O₄ groups"}, {"frequency_cm-1": 860, "symmetry": "Ag", "relative_intensity": null, "raman_active": true, "kinetic_energy": "C 88%", "motion": "bends C₂O₄ groups"}, {"frequency_cm-1": 862, "symmetry": "Bg", "relative_intensity": null, "raman_active": true, "kinetic_energy": "C 88%", "motion": "bends C₂O₄ groups"}, {"frequency_cm-1": 879, "symmetry": "Bg", "relative_intensity": null, "raman_active": true, "kinetic_energy": "O 72%, C 28%", "motion": "stretches C–C"}, {"frequency_cm-1": 880, "symmetry": "Ag", "relative_intensity": null, "raman_active": true, "kinetic_energy": "O 72%, C 28%", "motion": "stretches C–C"}, {"frequency_cm-1": 1322, "symmetry": "Bu (⊥ b)", "relative_intensity": 5, "raman_active": false, "kinetic_energy": "O 55%, C 45%", "motion": "stretches C–O symmetrically"}, {"frequency_cm-1": 1323, "symmetry": "Au (∥ b)", "relative_intensity": 10, "raman_active": false, "kinetic_energy": "O 55%, C 45%", "motion": "stretches C–O symmetrically"}, {"frequency_cm-1": 1425, "symmetry": "Bg", "relative_intensity": null, "raman_active": true, "kinetic_energy": "C 63%, O 37%", "motion": "stretches C–O symmetrically"}, {"frequency_cm-1": 1426, "symmetry": "Ag", "relative_intensity": null, "raman_active": true, "kinetic_energy": "C 63%, O 37%", "motion": "stretches C–O symmetrically"}, {"frequency_cm-1": 1565, "symmetry": "Au (∥ b)", "relative_intensity": 25, "raman_active": false, "kinetic_energy": "C 70%, O 30%", "motion": "stretches C–O antisymmetrically"}, {"frequency_cm-1": 1579, "symmetry": "Bu (⊥ b)", "relative_intensity": 100, "raman_active": false, "kinetic_energy": "C 69%, O 31%", "motion": "stretches C–O antisymmetrically"}, {"frequency_cm-1": 1583, "symmetry": "Ag", "relative_intensity": null, "raman_active": true, "kinetic_energy": "C 76%, O 24%", "motion": "stretches C–O antisymmetrically"}, {"frequency_cm-1": 1589, "symmetry": "Bg", "relative_intensity": null, "raman_active": true, "kinetic_energy": "C 76%, O 24%", "motion": "stretches C–O antisymmetrically"}]}, "ground_state": {"method": "r²SCAN", "program": "dft", "energy_above_hull_meV_per_atom": 43, "magnetic_order": "none"}, "notes_on_the_results": {"notes": ["The Born charges, as means over directions and each element's atoms, are 1.83 for Tl, 1.54 for C and −1.68 for O. A line's dipole needn't follow from the mean Born charges, since their principal values run from 0.27 to 3.26 for C and from −2.58 to −0.93 for O."]}, "run_times": {"this_property": ["r²SCAN DFPT Γ-point phonons, permittivity and Born charges with their ground state (16 atoms, 36 k-points, further k-points of its own for the field's response): 29 s on 16 vCPUs (AMD EPYC).", "r²SCAN DFPT Γ-point phonons with their ground state (16 atoms, 150 k-points): 50 s on 16 vCPUs (AMD EPYC).", "Together these used 21 vCPU-minutes."]}}